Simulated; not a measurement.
{"series": "Ions by the loss of OH from Si(OH)2(OEt)ₙ, in the gas", "what_changes": "the number of OEt ligands, n", "about": "These values are gathered from the members' own records, and the series may have further members that aren't given here. A pair of members is compared in the methods that have both. The methods disagree on it if two put it in opposite orders, each by more than any stated margin, and it's otherwise too close to tell if one is within that margin. Signs are counted likewise. A percentage is null where the mean size is within the margin. Agreement between methods doesn't show that they're right.", "quantities": [{"quantity": "the threshold at 0 K of dissociative attachment, with the electron on what is lost, in eV", "methods_and_checks": ["A threshold is the least energy that an electron has to bring for the parts at rest, with no barrier or resonance calculated, and a negative one means that the step gives out energy. Single points in PySCF, in a triple-zeta basis with diffuse functions (quadruple zeta for CCSD(T)), on ωB97X-D3(BJ) structures, with a shared spin–orbit shift and, unless the value is vertical, zero-point energy. A member may never have been made. Each ion has the lowest form that any start reached. Other isomers weren't searched for, and may lie lower. Thresholds of attachment aren't checked against measurements."], "members": [{"member": "e⁻ + Si(OH)2 → Si(OH) + OH⁻", "ωB97M-V": 3.71, "PBE0-D3(BJ)": 3.6, "r²SCAN-D4": 3.6, "B2GP-PLYP-D3(BJ)": 3.58, "CCSD(T)": 3.6}, {"member": "e⁻ + Si(OH)2(OEt) → Si(OH)(OEt) + OH⁻", "ωB97M-V": 1.51, "PBE0-D3(BJ)": 1.85, "r²SCAN-D4": 1.96, "B2GP-PLYP-D3(BJ)": 1.66, "CCSD(T)": 1.6}, {"member": "e⁻ + Si(OH)2(OEt)2 → Si(OH)(OEt)2 + OH⁻", "ωB97M-V": 4.24, "PBE0-D3(BJ)": 4.06, "r²SCAN-D4": 4.01, "B2GP-PLYP-D3(BJ)": 4.1, "CCSD(T)": 4.16}], "agreement": {"margin": 0.05, "all methods": {"on_each_member's_sign": {"agree": 3, "disagree": 0}, "on_each_pair's_order": {"agree": 3, "disagree": 0}}, "PBE0-D3(BJ) against ωB97M-V": {"on_each_member's_sign": {"agree": 3, "disagree": 0}, "on_each_pair's_order": {"agree": 3, "disagree": 0}, "mean_difference": 0.0167, "mean_absolute_difference_as_percent_of_the_mean_size": 6.7, "mean_absolute_difference_in_changes_between_members_as_percent_of_their_mean_size": 19.0}, "r²SCAN-D4 against ωB97M-V": {"on_each_member's_sign": {"agree": 3, "disagree": 0}, "on_each_pair's_order": {"agree": 3, "disagree": 0}, "mean_difference": 0.0367, "mean_absolute_difference_as_percent_of_the_mean_size": 8.4, "mean_absolute_difference_in_changes_between_members_as_percent_of_their_mean_size": 24.9}, "B2GP-PLYP-D3(BJ) against ωB97M-V": {"on_each_member's_sign": {"agree": 3, "disagree": 0}, "on_each_pair's_order": {"agree": 3, "disagree": 0}, "mean_difference": -0.04, "mean_absolute_difference_as_percent_of_the_mean_size": 4.4, "mean_absolute_difference_in_changes_between_members_as_percent_of_their_mean_size": 10.6}, "CCSD(T) against ωB97M-V": {"on_each_member's_sign": {"agree": 3, "disagree": 0}, "on_each_pair's_order": {"agree": 3, "disagree": 0}, "mean_difference": -0.0333, "mean_absolute_difference_as_percent_of_the_mean_size": 3.0, "mean_absolute_difference_in_changes_between_members_as_percent_of_their_mean_size": 7.3}}}, {"quantity": "the threshold at 0 K of dissociative ionisation, in eV", "methods_and_checks": ["A threshold is the least energy that an electron has to bring for the parts at rest, with no barrier or resonance calculated, and a negative one means that the step gives out energy. Single points in PySCF, in a triple-zeta basis with diffuse functions (quadruple zeta for CCSD(T)), on ωB97X-D3(BJ) structures, with a shared spin–orbit shift and, unless the value is vertical, zero-point energy. A member may never have been made. Each ion has the lowest form that any start reached. Other isomers weren't searched for, and may lie lower. The check that follows covers only the members that are marked as within it. On 16 measured thresholds of dissociative ionisation (of halomethanes, three hydrides and three carbonyls), ωB97M-V is off by a mean of 0.25 eV (2.1%), which passes the limit of 3% that was set beforehand, as do its trends."], "members": [{"member": "e⁻ + Si(OH)2 → Si(OH)⁺ + OH + 2 e⁻", "ωB97M-V": 11.84, "PBE0-D3(BJ)": 11.95, "r²SCAN-D4": 12.02, "B2GP-PLYP-D3(BJ)": 11.9, "CCSD(T)": 12.0}, {"member": "e⁻ + Si(OH)2(OEt) → Si(OH)(OEt)⁺ + OH + 2 e⁻", "ωB97M-V": 11.91, "PBE0-D3(BJ)": 11.92, "r²SCAN-D4": 11.93, "B2GP-PLYP-D3(BJ)": 11.95, "CCSD(T)": 12.1}, {"member": "e⁻ + Si(OH)2(OEt)2 → Si(OH)(OEt)2⁺ + OH + 2 e⁻", "ωB97M-V": 11.87, "PBE0-D3(BJ)": 11.77, "r²SCAN-D4": 11.79, "B2GP-PLYP-D3(BJ)": 11.81, "CCSD(T)": 11.98}], "agreement": {"margin": 0.05, "all methods": {"on_each_member's_sign": {"agree": 3, "disagree": 0}, "on_each_pair's_order": {"agree": 0, "disagree": 1, "too_close_to_tell": 2}}, "PBE0-D3(BJ) against ωB97M-V": {"on_each_member's_sign": {"agree": 3, "disagree": 0}, "on_each_pair's_order": {"agree": 0, "disagree": 0, "too_close_to_tell": 3}, "mean_difference": 0.00667, "mean_absolute_difference_as_percent_of_the_mean_size": 0.6, "mean_absolute_difference_in_changes_between_members_as_percent_of_their_mean_size": null}, "r²SCAN-D4 against ωB97M-V": {"on_each_member's_sign": {"agree": 3, "disagree": 0}, "on_each_pair's_order": {"agree": 0, "disagree": 1, "too_close_to_tell": 2}, "mean_difference": 0.04, "mean_absolute_difference_as_percent_of_the_mean_size": 0.8, "mean_absolute_difference_in_changes_between_members_as_percent_of_their_mean_size": null}, "B2GP-PLYP-D3(BJ) against ωB97M-V": {"on_each_member's_sign": {"agree": 3, "disagree": 0}, "on_each_pair's_order": {"agree": 0, "disagree": 0, "too_close_to_tell": 3}, "mean_difference": 0.0133, "mean_absolute_difference_as_percent_of_the_mean_size": 0.4, "mean_absolute_difference_in_changes_between_members_as_percent_of_their_mean_size": null}, "CCSD(T) against ωB97M-V": {"on_each_member's_sign": {"agree": 3, "disagree": 0}, "on_each_pair's_order": {"agree": 1, "disagree": 0, "too_close_to_tell": 2}, "mean_difference": 0.153, "mean_absolute_difference_as_percent_of_the_mean_size": 1.3, "mean_absolute_difference_in_changes_between_members_as_percent_of_their_mean_size": null}}}, {"quantity": "the threshold at 0 K of dissociative attachment, with the electron on what remains, in eV", "methods_and_checks": ["A threshold is the least energy that an electron has to bring for the parts at rest, with no barrier or resonance calculated, and a negative one means that the step gives out energy. Single points in PySCF, in a triple-zeta basis with diffuse functions (quadruple zeta for CCSD(T)), on ωB97X-D3(BJ) structures, with a shared spin–orbit shift and, unless the value is vertical, zero-point energy. A member may never have been made. Each ion has the lowest form that any start reached. Other isomers weren't searched for, and may lie lower. Thresholds of attachment aren't checked against measurements."], "members": [{"member": "e⁻ + Si(OH)2 → Si(OH)⁻ + OH", "ωB97M-V": 5.1, "PBE0-D3(BJ)": 4.67, "r²SCAN-D4": 4.63, "B2GP-PLYP-D3(BJ)": 4.98, "CCSD(T)": 4.96}, {"member": "e⁻ + Si(OH)2(OEt)2 → Si(OH)(OEt)2⁻ + OH", "ωB97M-V": 4.38, "PBE0-D3(BJ)": 4.33, "r²SCAN-D4": 4.4, "B2GP-PLYP-D3(BJ)": 4.5, "CCSD(T)": 4.47}], "agreement": {"margin": 0.05, "all methods": {"on_each_member's_sign": {"agree": 2, "disagree": 0}, "on_each_pair's_order": {"agree": 1, "disagree": 0}}, "PBE0-D3(BJ) against ωB97M-V": {"on_each_member's_sign": {"agree": 2, "disagree": 0}, "on_each_pair's_order": {"agree": 1, "disagree": 0}, "mean_difference": -0.24, "mean_absolute_difference_as_percent_of_the_mean_size": 5.1, "mean_absolute_difference_in_changes_between_members_as_percent_of_their_mean_size": 52.8}, "r²SCAN-D4 against ωB97M-V": {"on_each_member's_sign": {"agree": 2, "disagree": 0}, "on_each_pair's_order": {"agree": 1, "disagree": 0}, "mean_difference": -0.225, "mean_absolute_difference_as_percent_of_the_mean_size": 5.2, "mean_absolute_difference_in_changes_between_members_as_percent_of_their_mean_size": 68.1}, "B2GP-PLYP-D3(BJ) against ωB97M-V": {"on_each_member's_sign": {"agree": 2, "disagree": 0}, "on_each_pair's_order": {"agree": 1, "disagree": 0}, "mean_difference": 0.0, "mean_absolute_difference_as_percent_of_the_mean_size": 2.5, "mean_absolute_difference_in_changes_between_members_as_percent_of_their_mean_size": 33.3}, "CCSD(T) against ωB97M-V": {"on_each_member's_sign": {"agree": 2, "disagree": 0}, "on_each_pair's_order": {"agree": 1, "disagree": 0}, "mean_difference": -0.025, "mean_absolute_difference_as_percent_of_the_mean_size": 2.4, "mean_absolute_difference_in_changes_between_members_as_percent_of_their_mean_size": 31.9}}}]}